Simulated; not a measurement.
{"formula": "Na4GaRh3S8", "space_group": "R-3m", "property": "refractive index and optical absorption", "method": {"name": "r²SCAN by independent particles, moved to HSE06's gap, without excitons, local fields, phonons or spin–orbit coupling", "program": "dft", "known_error": "In our tests on 54 crystals with direct gaps over 1.2 eV, it missed the refractive index measured below the gap by 3% on average, while Abbe numbers were about a quarter too high, and absorption near the edge was often only half the measured."}, "notes": ["The onsets share the error of HSE06's gap. In our tests on 13 compounds of Ru, Rh or Os without moments, to which it gave under 2.3 eV, HSE06's gap was always wider than the measured one, by 0.35 eV on average.", "Coordinates of k are in the reciprocal axes of the conventional cell.", "The remaining notes are on the crystal's structure and ground state.", "The gap in r²SCAN is typically 20 to 30% too narrow, by our tests."], "values": {"refractive_index_at_long_wavelengths": 2.76, "electronic_permittivity": 7.64, "refractive_index_at_589_nm": 3.09, "refractive_index_at_589_nm_by_polarisation": {"across c": 3.26, "along c": 2.73}, "birefringence_at_long_wavelengths": 0.413, "birefringence_at_589_nm": 0.538, "abbe_number": null, "onset_of_direct_absorption_at_1_per_μm_eV": 2.34, "onset_above_band_gap_eV": 0.21, "onset_of_direct_absorption_at_10_per_μm_eV": 2.77, "direct_absorption_at_589_nm_per_μm": 0, "efficiency_of_an_ideal_solar_cell_0.5_μm_thick_by_direct_absorption_percent": 13.7}, "structure": {"cell": {"a": 7.207, "c": 19.038}, "sites": [["Na", "3a", 0, 0, 0], ["Na", "9e", 0.5, 0, 0], ["Ga", "3b", 0, 0, 0.5], ["Rh", "9d", 0.5, 0, 0.5], ["S", "6c", 0, 0, 0.2295], ["S", "18h", 0.1632, 0.8368, 0.1012]], "relaxed_in": "r²SCAN", "starting_structure": "a calculated one from the Alexandria database"}, "ground_state": {"method": "r²SCAN", "program": "dft", "energy_above_hull_meV_per_atom": 23, "magnetic_order": "none"}, "notes_on_the_results": {"notes": ["Every transition is moved up by 1.01 eV, which makes the least direct gap 2.32 eV, as in HSE06. The band gap in HSE06 is 2.13 eV, and without phonons nothing is absorbed between the two. The calculated cell is nearly 4 copies of a smaller one, whose bands it folds together, so the least direct gap here may be an indirect gap of that smaller cell.", "The transition across r²SCAN's least direct gap, at the zone-boundary point k = (0, 0.5, 1) in this cell's folded zone, is weak: its Kane energy 2|p|²/m is 0.37 eV, as a mean over polarisations (0.25 across c and 0.60 along c). The first transition at that point whose mean Kane energy is 1 eV or more lies 1.35 eV higher.", "The polarisations' onsets lie close together: their spread, from where one reaches 1 per μm to where all do, is 0.04 eV.", "Up to 9 eV, the mean ε₂, smoothed by 0.1 eV, has peaks of 13 at 3.9 eV, 7.7 at 5.1 eV and 6.0 at 7.1 eV.", "The mean index rises by 0.3928 from 656 to 486 nm, for an Abbe number of 5.3, which doesn't count, since the crystal absorbs at or near those wavelengths.", "Sunlight (AM1.5G) offers 12.0 mA/cm² above the band gap of 2.13 eV, of which a film 500 nm thick on a mirror, with no reflection at its front, absorbs 8.2 by direct transitions. With only the radiative loss of a perfect absorber with that gap, a film's efficiency would be 13.7%."]}, "run_times": {"this_property": ["HSE06 single point (16 atoms, 4×4×4 k-mesh): 28 s on 16 vCPUs (Intel Xeon).", "r²SCAN single point with independent-particle optics (16 atoms, 4×4×4 k-mesh, 146 bands, k·p interpolation between the k-points): 63 s on 4 vCPUs (Intel Xeon).", "r²SCAN single point with independent-particle optics (16 atoms, 4×4×4 k-mesh, 1 k-point for the optics, 38 empty bands): 21 s on 4 vCPUs (Intel Xeon).", "Together these used 13 vCPU-minutes."]}}